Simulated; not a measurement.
{"formula": "K2TlAgBr5", "space_group": "Cmc2_1", "property": "Bader charges", "method": {"name": "r²SCAN+rVV10, with Bader's analysis of the density", "program": "our DFT code", "known_error": "In our tests on over 100 crystals, our DFT code's and VASP's mean charges of an element differed by 0.01 e in the median, and by about 0.3 e at most, in perchlorates, where our DFT code's match a calculation with all the electrons."}, "notes": ["Sites are numbered by element in the order of the structure's list, and are given only where an element's atoms differ by 0.05 e or more.", "A Bader charge is not an oxidation state: in a salt it's usually smaller, and in an alloy it also counts how the atoms share the space.", "Our own script averages the atoms' charges, and gives any maximum of the density on a bond between two like atoms of a non-metal or metalloid to those atoms.", "The values leave out spin–orbit coupling.", "The remaining notes are on the crystal's structure and ground state.", "r²SCAN+rVV10 can choose the wrong magnetic order, or give one to a crystal that really has none."], "caution": "The crystal's structure or ground state is in some doubt; see the notes after the results.", "structure": {"cell": {"a": 4.432, "b": 18.7, "c": 13.49}, "sites": [["K", "4a", 0, 0.1089, 0], ["K", "4a", 0, 0.1287, 0.3858], ["Tl", "4a", 0, 0.211, 0.6805], ["Ag", "4a", 0, 0.483, 0.2352], ["Br", "4a", 0, 0.0547, 0.642], ["Br", "4a", 0, 0.2827, 0.027], ["Br", "4a", 0, 0.3055, 0.3314], ["Br", "4a", 0, 0.3685, 0.6909], ["Br", "4a", 0, 0.495, 0.926]], "relaxed_in": "r²SCAN+rVV10", "starting_structure": "a calculated one from the Alexandria database"}, "values": {"mean_charges_e": {"K": 0.85, "Tl": 0.85, "Ag": 0.48, "Br": -0.61}, "charges_of_unlike_sites_e": {"Br1": -0.5, "Br2": -0.62, "Br3": -0.6, "Br4": -0.63, "Br5": -0.69}, "mean_basin_volumes_Å3": {"K": 21.6, "Tl": 25.4, "Ag": 22.9, "Br": 37.6}}, "ground_state": {"method": "r²SCAN+rVV10", "program": "our DFT code", "energy_above_hull_meV_per_atom": 47, "magnetic_order": "antiferromagnetic"}, "notes_on_the_results": {"notes": ["The remaining notes are on the crystal's structure and ground state.", "The ground state's band edges weren't searched for again with spin–orbit coupling, so its gap with that may be too wide.", "In r²SCAN+rVV10, a gap as narrow as this crystal's is often half the real one, or less."]}, "run_times": {"this_property": ["Our DFT code, r²SCAN+rVV10 single point with Bader charges (36 atoms, 96 k-points, spin-polarised): 8.3 min on 16 vCPUs (Intel Xeon)."]}}